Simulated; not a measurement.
{"formula": "K4Al3Si3O12Cl", "space_group": "P-43n", "property": "Raman spectrum", "method": {"name": "harmonic modes at Γ, from force constants, Born charges and Raman tensors by perturbation theory in r²SCAN, with Placzek's formula for a powder's areas at 532 nm and 300 K, off resonance", "program": "The DFT code, with our own scripts for the modes, their symmetries and their areas", "known_error": "In our tests on 40 insulators, half of 110 measured Raman lines were met within 1.4%, and nine in ten within 7%; the line of largest area was the one that is measured strongest in 8 of 10 crystals (whose spectra we took from memory), and no efficiency was set against a measured one."}, "notes": ["Strongest means of largest area. Widths aren't calculated, and a narrow line may stand taller.", "Only a few kinds of bond are examined in naming a mode's motion, so it may also stretch others.", "Polar modes are given at their transverse frequencies, with only the Raman area that is scattered within about 15 cm⁻¹ of those. Their longitudinal and oblique waves scatter at other frequencies, and are left out of the lines, the total and the shares.", "Stability away from Γ wasn't calculated.", "The remaining notes are on the crystal's structure and ground state.", "The gap in r²SCAN is typically 20 to 30% too narrow, by our tests."], "structure": {"cell": {"a": 9.283}, "sites": [["K", "8e", 0.1878, 0.1878, 0.1878], ["Al", "6c", 0.25, 0.5, 0], ["Si", "6d", 0.25, 0, 0.5], ["O", "24i", 0.0207, 0.3557, 0.6536], ["Cl", "2a", 0, 0, 0]], "relaxed_in": "r²SCAN", "starting_structure": "a calculated one from the Materials Project"}, "values": {"lines_allowed_by_symmetry": 32, "strongest_line_cm-1": 410, "strongest_line_percent_of_area": 29, "strongest_line_efficiency_1e-9_per_cm_per_sr": 6.0, "total_efficiency_1e-9_per_cm_per_sr": 21, "lines": [{"frequency_cm-1": 81, "symmetry": "T2", "area_percent_of_strongest": 2, "kinetic_energy_and_motion": "Cl 45%, K 41%"}, {"frequency_cm-1": 114, "symmetry": "T2", "area_percent_of_strongest": 62, "kinetic_energy_and_motion": "O 85%"}, {"frequency_cm-1": 116, "symmetry": "A1", "area_percent_of_strongest": 3, "kinetic_energy_and_motion": "K 75%, O 25%"}, {"frequency_cm-1": 128, "symmetry": "T2", "area_percent_of_strongest": "<1", "kinetic_energy_and_motion": "K 78%"}, {"frequency_cm-1": 142, "symmetry": "E", "area_percent_of_strongest": 21, "kinetic_energy_and_motion": "K 98%"}, {"frequency_cm-1": 154, "symmetry": "E", "area_percent_of_strongest": "<1", "kinetic_energy_and_motion": "K 91%"}, {"frequency_cm-1": 157, "symmetry": "T2", "area_percent_of_strongest": 15, "kinetic_energy_and_motion": "K 43%, Cl 29%, O 16%"}, {"frequency_cm-1": 160, "symmetry": "T2", "area_percent_of_strongest": 7, "kinetic_energy_and_motion": "O 32%, K 30%, Cl 15%"}, {"frequency_cm-1": 165, "symmetry": "T2", "area_percent_of_strongest": 12, "kinetic_energy_and_motion": "K 66%, O 18%"}, {"frequency_cm-1": 174, "symmetry": "A1", "area_percent_of_strongest": 45, "kinetic_energy_and_motion": "O 75%, K 25%"}, {"frequency_cm-1": 216, "symmetry": "E", "area_percent_of_strongest": 1, "kinetic_energy_and_motion": "O 87%"}, {"frequency_cm-1": 225, "symmetry": "T2", "area_percent_of_strongest": 1, "kinetic_energy_and_motion": "O 53%, Si 22%, Al 17%"}, {"frequency_cm-1": 281, "symmetry": "T2", "area_percent_of_strongest": 3, "kinetic_energy_and_motion": "O 96%"}, {"frequency_cm-1": 325, "symmetry": "E", "area_percent_of_strongest": 10, "kinetic_energy_and_motion": "O 84%"}, {"frequency_cm-1": 363, "symmetry": "T2", "area_percent_of_strongest": 2, "kinetic_energy_and_motion": "O 87%"}, {"frequency_cm-1": 369, "symmetry": "E", "area_percent_of_strongest": 2, "kinetic_energy_and_motion": "O 55%, Al 27%, Si 17%"}, {"frequency_cm-1": 388, "symmetry": "T2", "area_percent_of_strongest": "<1", "kinetic_energy_and_motion": "O 60%, Al 35%"}, {"frequency_cm-1": 410, "symmetry": "T2", "area_percent_of_strongest": 7, "kinetic_energy_and_motion": "O 62%, Al 27%"}, {"frequency_cm-1": 410, "symmetry": "A1", "area_percent_of_strongest": 100, "kinetic_energy_and_motion": "O 100%"}, {"frequency_cm-1": 416, "symmetry": "E", "area_percent_of_strongest": 2, "kinetic_energy_and_motion": "O 99%"}, {"frequency_cm-1": 429, "symmetry": "T2", "area_percent_of_strongest": 2, "kinetic_energy_and_motion": "O 70%, Si 18%"}, {"frequency_cm-1": 445, "symmetry": "E", "area_percent_of_strongest": 2, "kinetic_energy_and_motion": "O 81%, Al 17%"}, {"frequency_cm-1": 573, "symmetry": "E", "area_percent_of_strongest": "<1", "kinetic_energy_and_motion": "Si 39%, Al 39%, O 22%"}, {"frequency_cm-1": 642, "symmetry": "T2", "area_percent_of_strongest": "<1", "kinetic_energy_and_motion": "Al 57%, Si 36%"}, {"frequency_cm-1": 680, "symmetry": "T2", "area_percent_of_strongest": "<1", "kinetic_energy_and_motion": "Si 44%, Al 37%, O 19%"}, {"frequency_cm-1": 703, "symmetry": "T2", "area_percent_of_strongest": 1, "kinetic_energy_and_motion": "Al 40%, Si 36%, O 23%"}, {"frequency_cm-1": 991, "symmetry": "T2", "area_percent_of_strongest": "<1", "kinetic_energy_and_motion": "O 73%, Si 24%; stretches Si–O"}, {"frequency_cm-1": 999, "symmetry": "T2", "area_percent_of_strongest": "<1", "kinetic_energy_and_motion": "O 72%, Si 24%; stretches Si–O"}, {"frequency_cm-1": 1012, "symmetry": "T2", "area_percent_of_strongest": 4, "kinetic_energy_and_motion": "O 72%, Si 25%; stretches Si–O"}, {"frequency_cm-1": 1032, "symmetry": "A1", "area_percent_of_strongest": 29, "kinetic_energy_and_motion": "O 100%; stretches Si–O"}, {"frequency_cm-1": 1052, "symmetry": "E", "area_percent_of_strongest": 2, "kinetic_energy_and_motion": "O 89%; stretches Si–O"}, {"frequency_cm-1": 1088, "symmetry": "E", "area_percent_of_strongest": 9, "kinetic_energy_and_motion": "O 73%, Si 26%; stretches Si–O"}], "optical_modes_by_where_symmetry_allows_them": {"Raman": "4A1 + 10E", "Raman and infrared": "18T2", "neither Raman nor infrared": "6A2 + 17T1"}, "mean_electronic_permittivity": 2.2}, "ground_state": {"method": "r²SCAN", "program": "dft", "energy_above_hull_meV_per_atom": 3, "magnetic_order": "none"}, "notes_on_the_results": {"notes": ["In the vibration at 410 cm⁻¹, with the largest move of an atom taken as 0.1 Å, the first-order changes of length include +0.02 Å for Si–O (1.62 Å long), +0.02 Å for Al–O (1.74 Å long) and −0.06 to −0.04 Å for K–O (2.75 to 2.89 Å long, and changing most at 2.89)."]}, "run_times": {"this_property": ["r²SCAN DFPT Γ-point phonons, permittivity and Born charges with their ground state (46 atoms, 3×3×3 k-mesh, further k-points of its own for the field's response): 1.9 min on 16 vCPUs (AMD EPYC).", "r²SCAN DFPT Raman tensors and χ⁽²⁾ with their ground state (46 atoms, 2×2×2 k-mesh, further k-points of its own for the field's response): 91 s on 16 vCPUs (AMD EPYC).", "Together these used 54 vCPU-minutes."]}}